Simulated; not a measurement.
{"formula": "ScSe", "space_group": "Fm-3m", "property": "Bader charges", "method": {"name": "r²SCAN, with Bader's analysis of the density", "program": "our DFT code", "known_error": "In our tests on over 100 crystals, our DFT code's and VASP's mean charges of an element differed by 0.01 e in the median, and by about 0.3 e at most, in perchlorates, where our DFT code's match a calculation with all the electrons."}, "notes": ["A Bader charge is not an oxidation state: in a salt it's usually smaller, and in an alloy it also counts how the atoms share the space.", "Our own script averages the atoms' charges, and gives any maximum of the density on a bond between two like atoms of a non-metal or metalloid to those atoms.", "Electrons between the atoms, as in an electride, count as an atom's unless the density has a maximum there.", "The remaining notes are on the crystal's structure and ground state.", "A real form can lie above another if it is made at high pressure or temperature. DFT can also misrank two forms, as r²SCAN puts rutile above anatase, and hcp Co above bcc."], "caution": "The crystal's structure or ground state is in some doubt; see the notes after the results.", "structure": {"cell": {"a": 5.46}, "sites": [["Sc", "4a", 0, 0, 0], ["Se", "4b", 0.5, 0.5, 0.5]], "relaxed_in": "r²SCAN", "starting_structure": "a measured one from the Crystallography Open Database"}, "values": {"mean_charges_e": {"Sc": 1.58, "Se": -1.58}, "mean_basin_volumes_Å3": {"Sc": 11.6, "Se": 29.1}}, "ground_state": {"method": "r²SCAN", "program": "our DFT code", "energy_above_hull_meV_per_atom": 33, "magnetic_order": "none"}, "notes_on_the_results": {"notes": ["The remaining notes are on the crystal's structure and ground state.", "The crystal lies 33 meV per atom above another structure of this formula, one built by analogy with a form of ScTe, in space group P6_3/mmc."]}, "run_times": {"this_property": ["Our DFT code, r²SCAN single point with Bader charges (2 atoms, 17×17×17 k-mesh): 2 s on 4 vCPUs (AMD EPYC)."]}}